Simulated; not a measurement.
{"formula": "GeSe", "space_group": "Pnma", "property": "a dopant's or impurity's charge states, levels and formation energy", "of": {"defect": "P on Ge's site"}, "series": ["Guests on Ge's site in GeSe (Pnma)", "P on Ge's site in different crystals"], "results": {"r²SCAN+rVV10": {"method": {"name": "r²SCAN+rVV10 supercell at one k-point, searched from several starting structures in PBEsol, corrected for its size, and set against HSE06's band edges, with the energies of the states that are stable or nearly so from a larger supercell of 96 atoms at four k-points", "program": "VASP 6.6.1 for the supercells and the alignment of the band edges, and our DFT code for the host's permittivities, gap in HSE06 and competing phases, with our own scripts for the search, the relaxations and the size correction", "known_error": "As it's run here, 16 levels of single donors were 0.12 eV from measured ones on average, or 39% of their mean depth. It gave no value for 4 more, which may be the harder ones. The tests of the method as it's run here weren't blind: the calculation, and our rules for which values count, were refined after results on those cases had been seen, though nothing was fitted to them. With earlier builds and no larger supercell, a blind test missed our pass mark on 20 donors, whose depths were 0.15 eV from measured ones on average (75% of the mean depth). Formation energies were checked only for 8 interstitial 3d metals in Si, and were 0.43 eV (16%) from measured ones on average, and mostly too low.", "formation_energies": "They are VASP's, all lowered by 0.01 eV, which is our DFT code's difference from it on single points at a charge of +1, each with its own elements. That is because VASP's PAW files here are lighter."}, "values": {"host_band_gap_in_HSE06_eV": 1.36, "stable_charges": [1, -1], "transition_levels": [{"charges": "+1/-1", "above_valence_band_eV": 0.88, "below_conduction_band_eV": 0.47}], "formation_energy_with_fermi_level_at_valence_band_top_eV": {"+1": 0.52, "0": 1.57}, "formation_energy_with_fermi_level_in_mid_gap_eV": 1.2, "growth_for_these_energies": {"favours_the_defect": "most", "chemical_potentials_from_elements_at_0_K_eV": {"P": -0.06, "Ge": 0.0}, "in_equilibrium_with": ["the phases into which the crystal would decompose, in its place", "elemental Ge", "solid GePSe (structure by analogy)", "solid GeSe₂ from the Materials Project"]}, "capture_of_a_carrier": {"charge_before": -1, "captures": "hole", "zero_phonon_line_eV": 0.71, "relaxation_energy_eV": null, "mean_phonon_energy_meV": null, "huang_rhys_factor": null, "classical_barrier_to_nonradiative_capture_eV": null, "emission_peak_if_radiative_eV": null, "emission_width_at_300_K_eV": null}}, "bader_charges": {"method": "Bader's partition of r²SCAN+rVV10's density in our DFT code, on VASP's structures and spins, in units of e. They are usually much smaller than formal charges.", "by_the_cell's_charge": {"+1": {"guest": 0.4, "atom_that_it_replaces": 0.69, "nearest_neighbours": [{"element": "Se", "count": 3, "mean_charge": -0.47, "in_the_perfect_crystal": -0.69}]}, "−1": {"guest": 0.04, "atom_that_it_replaces": 0.69, "nearest_neighbours": [{"element": "Ge", "count": 1, "mean_charge": 0.59, "in_the_perfect_crystal": 0.69}, {"element": "Se", "count": 2, "mean_charge": -0.53, "in_the_perfect_crystal": -0.69}]}}}, "second_code": {"method": "Our DFT code repeated the stable states in r²SCAN+rVV10 as single points on VASP's structures and spins, with its own PAW files and its own energies of the elements. It then searched each for a lower electronic state, with the spin free and the atoms held. The structures, the band edges, any change in a larger supercell and any hydrogen-like estimate are taken from the first calculation, so those aren't checked.", "levels_above_valence_band": {"(+1/−1)": {"VASP_eV": 0.88, "dft_eV": 0.89, "difference_as_percent_of_the_gap": 0.7}}, "formation_energy_from_the_elements_in_mid_gap": {"VASP_eV": 1.14, "dft_eV": 1.13, "difference_as_percent": -0.5}, "search_by_charge": {"+1": "It found no state more than 0.05 eV lower.", "−1": "It found no state more than 0.05 eV lower."}}, "g0w0": {"method": "Our DFT code ran G₀W₀ from r²SCAN, without spin–orbit coupling, on the host's own cell, with a k-mesh of 4×3×2, and on the defect's closed shells, with the supercell's 48 sites and one k-point. A closed shell's quasiparticle gives the level with the atoms held, and our own code corrects that for the cell's size, taking its charge as a point. VASP's energy of the relaxation that follows is added where an electron leaves, and subtracted where one arrives. A level that takes several electrons at once is the mean of its steps. These levels weren't converged in the cell's size or checked against measurements, and a d or f level can depend strongly on the functional from which G₀W₀ starts.", "host's_gap_eV": 1.49, "levels": {"(+1/−1)": {"r²SCAN+rVV10's_level_as_percent_of_HSE06's_gap": 65, "G₀W₀'s_level_above_its_valence_band_eV": 0.95, "as_percent_of_its_gap": 63, "steps": [{"from_charge": 1, "to_charge": 0, "G₀W₀'s_level_with_the_atoms_held_eV": 1.51, "r²SCAN+rVV10's_relaxation_energy_eV": 0.33, "change_in_a_larger_supercell_eV": 0.01}, {"from_charge": -1, "to_charge": 0, "G₀W₀'s_level_with_the_atoms_held_eV": 0.14, "r²SCAN+rVV10's_relaxation_energy_eV": 0.41, "change_in_a_larger_supercell_eV": 0.15, "doubt": "With the atoms held in the first supercell, the carrier may be mixed with its band, so this relaxation energy isn't settled, and the level is less sure."}]}}}}, "HSE06": {"method": {"name": "HSE06 supercell at one k-point, with the atoms relaxed from where r²SCAN+rVV10 left them after a search in PBEsol, and corrected for its size, with r²SCAN+rVV10's changes of energy in a larger supercell of 96 atoms at four k-points", "program": "Our DFT code, after the semilocal runs in VASP 6.6.1, with our own scripts for the search, the relaxations and the size correction", "known_error": "As it's run here, 19 levels of single donors were 0.10 eV from measured ones on average, or 32% of their mean depth. It gave no value for 1 more, which may be the harder ones. The tests of the method as it's run here weren't blind: the calculation, and our rules for which values count, were refined after results on those cases had been seen, though nothing was fitted to them. With an earlier build of VASP, no larger supercell and the atoms held, a blind test missed our pass mark on 20 donors, whose depths were 0.13 eV from measured ones on average (59% of the mean depth)."}, "values": {"host_band_gap_eV": 1.37, "stable_charges": [1, -1], "transition_levels": [{"charges": "+1/-1", "above_valence_band_eV": 0.92, "below_conduction_band_eV": 0.44}]}}, "DD-RSH-CAM": {"method": {"name": "DD-RSH-CAM supercell at one k-point, with the atoms relaxed from where r²SCAN+rVV10 left them after a search in PBEsol, and corrected for its size, with r²SCAN+rVV10's changes of energy in a larger supercell of 96 atoms at four k-points", "program": "Our DFT code, after the semilocal runs in VASP 6.6.1, with our own scripts for the search, the relaxations and the size correction", "known_error": "As it's run here, 20 levels of single donors were 0.15 eV from measured ones on average, or 50% of their mean depth, and mostly too deep. The tests of the method as it's run here weren't blind: the calculation, and our rules for which values count, were refined after results on those cases had been seen, though nothing was fitted to them. With an earlier build of VASP, no larger supercell and the atoms held, a blind test missed our pass mark on 17 donors, whose depths were 0.19 eV from measured ones on average (79% of the mean depth)."}, "values": {"host_band_gap_eV": 1.31, "stable_charges": [1, -1], "transition_levels": [{"charges": "+1/-1", "above_valence_band_eV": 0.91, "below_conduction_band_eV": 0.39}]}}}, "formation_energy_from_the_elements_in_mid_gap": {"about": "The guest comes from its element at 0 K, and any atom that it replaces returns to its own, so no compound limits their chemical potentials. The Fermi level is in the middle of HSE06's gap, and each method has its own lowest charge there. The elements have r²SCAN's structures and magnetic orders in each method, but for weak moments and moves worth under 0.05 eV, and any change that r²SCAN found in a larger supercell is added in each. Unless it's noted otherwise, the r²SCAN and rev-vdW-DF2 values are VASP's, shifted by our DFT code's difference from it on single points in r²SCAN. The HSE06 value comes from the same code and supercells as its levels, with no dispersion forces. The rev-vdW-DF2 value comes from single points in VASP on r²SCAN's structures and spins, at each charge within 0.5 eV of the lowest in r²SCAN. HSE06's and rev-vdW-DF2's formation energies haven't been checked against measurements.", "r²SCAN+rVV10": {"program": "VASP, shifted towards our DFT code", "charge": 1, "energy_eV": 1.13}, "HSE06": {"program": "our DFT code", "charge": 1, "energy_eV": 1.06, "by_charge_with_fermi_level_at_valence_band_top_eV": {"+1": 0.38, "−1": 2.22}}, "rev-vdW-DF2": {"program": "VASP, shifted towards our DFT code", "charge": 1, "energy_eV": 1.08}, "agreement": {"on_the_sign": "they agree", "spread_eV": 0.07, "spread_as_percent_of_the_mean_size": 6}}, "explaining_quantities": {"about": "These are for the first supercell, and the charges that came out stable, except those whose energy is only an estimate. Each functional relaxes from the last one's structure, and stops once it's predicted to gain under 8 meV more (16 in r²SCAN, after its first step), so distances may be a few hundredths of an Å off its own minimum, or still the last one's. One k-point can split bonds that should be equal, by as much as 6% for a soft centre in a narrow gap, and so a splitting of that size doesn't show a real distortion. A guest's move off its site may be false too. Orbitals are Kohn–Sham ones at the supercell's one k-point, which misses the band edges, and count from that functional's own valence-band top with no correction for the cell's charge, so they aren't transition levels. The nearest atoms needn't all be bonded.", "host_band_edges_on_r²SCAN+rVV10's_structure_with_the_mean_potentials_aligned": {"r²SCAN+rVV10": {"valence_band_top_eV": 0.0, "conduction_band_bottom_eV": 1.02}, "HSE06": {"valence_band_top_eV": -0.15, "conduction_band_bottom_eV": 1.21}}, "host_static_permittivity_in_r²SCAN_principal_values": [16.9, 17.6, 22.3], "r²SCAN+rVV10": {"moments_and_shares": "within VASP's atomic spheres", "nearest_atoms_of_the_replaced_atom_Å": {"Se": [2.54, 2.55, 2.56]}, "by_charge": {"+1": {"nearest_atoms_Å": {"Se": [2.32, 2.33]}, "guest_off_its_site_Å": 0.36, "largest_move_of_a_host_atom_Å": 0.19, "the_cell's_moment_μB": 0, "highest_filled_orbital": {"eV": -0.23, "percent_on_the_guest": 0}, "lowest_empty_orbital": {"eV": 1.26, "percent_on_the_guest": 7}}, "-1": {"nearest_atoms_Å": {"Ge": [2.41]}, "guest_off_its_site_Å": 0.76, "largest_move_of_a_host_atom_Å": 1.24, "the_cell's_moment_μB": 0, "highest_filled_orbital": {"eV": -0.04, "percent_on_the_guest": 6}, "lowest_empty_orbital": {"eV": 1.27, "percent_on_the_guest": 7}}}}, "HSE06": {"moments_and_shares": "Hirshfeld's and Voronoi's, in our DFT code", "nearest_atoms_of_the_replaced_atom_Å": {"Se": [2.53, 2.55, 2.56]}, "by_charge": {"+1": {"nearest_atoms_Å": {"Se": [2.3]}, "guest_off_its_site_Å": 0.41, "largest_move_of_a_host_atom_Å": 0.19, "the_cell's_moment_μB": 0, "highest_filled_orbital": {"eV": -0.24, "percent_on_the_guest": 1}, "lowest_empty_orbital": {"eV": 1.66, "percent_on_the_guest": 3}}, "-1": {"nearest_atoms_Å": {"Ge": [2.42]}, "guest_off_its_site_Å": 0.78, "largest_move_of_a_host_atom_Å": 1.23, "the_cell's_moment_μB": 0, "highest_filled_orbital": {"eV": -0.04, "percent_on_the_guest": 6}, "lowest_empty_orbital": {"eV": 1.67, "percent_on_the_guest": 6}}}}, "DD-RSH-CAM": {"moments_and_shares": "Hirshfeld's and Voronoi's, in our DFT code", "nearest_atoms_of_the_replaced_atom_Å": {"Se": [2.54, 2.56, 2.56]}, "by_charge": {"+1": {"nearest_atoms_Å": {"Se": [2.3]}, "guest_off_its_site_Å": 0.41, "largest_move_of_a_host_atom_Å": 0.2, "the_cell's_moment_μB": 0, "highest_filled_orbital": {"eV": -0.21, "percent_on_the_guest": 1}, "lowest_empty_orbital": {"eV": 1.6, "percent_on_the_guest": 3}}, "-1": {"nearest_atoms_Å": {"Se": [2.3], "Ge": [2.43]}, "guest_off_its_site_Å": 0.77, "largest_move_of_a_host_atom_Å": 1.23, "the_cell's_moment_μB": 0, "highest_filled_orbital": {"eV": -0.04, "percent_on_the_guest": 6}, "lowest_empty_orbital": {"eV": 1.61, "percent_on_the_guest": 6}}}}}, "structure": {"host": {"relaxed_in": "r²SCAN+rVV10", "relaxed_by": "our DFT code", "cell": {"a": 10.967, "b": 3.797, "c": 4.549}, "sites": [["Ge", "4c", 0.1245, 0.25, 0.1161], ["Se", "4c", 0.3517, 0.25, 0.9891]], "starting_structure": "a measured one from the Crystallography Open Database"}, "defect_in_r²SCAN+rVV10": {"supercell_vectors_Å": [[0.0, -3.797, -9.098], [0.0, -11.391, 0.0], [-10.967, 0.0, -4.549]], "the_16_nearest_atoms_from_the_guest_by_charge_Å": {"+1": [["Se", 2.2, 0.04, -0.71], ["Se", 0.08, 1.79, 1.47], ["Se", 0.1, -1.79, 1.48], ["Se", -0.04, -1.87, -2.95], ["Se", -0.07, 1.9, -2.98], ["Ge", -3.03, 1.84, -1.12], ["Se", -3.31, -0.07, 1.69], ["Ge", -3.03, -1.96, -1.11], ["Ge", -0.31, -3.78, -0.23], ["Ge", -0.31, 3.8, -0.23], ["Ge", 2.62, -1.83, 2.27], ["Ge", 2.6, 1.92, 2.24], ["Ge", 2.45, -1.9, -2.44], ["Ge", 2.42, 1.99, -2.48], ["Se", -3.34, -0.07, -2.8], ["Se", 2.17, -3.77, -0.73]], "-1": [["Se", 0.21, 1.14, 1.98], ["Se", 2.18, -0.61, -0.48], ["Ge", -0.25, 2.24, -0.87], ["Se", 0.18, -2.61, 1.95], ["Ge", -2.98, 1.14, -0.96], ["Se", 0.46, 1.27, -3.12], ["Se", 2.18, 3.01, -0.58], ["Se", -3.19, -0.76, 1.92], ["Ge", 2.7, 1.16, 2.42], ["Ge", 2.92, 1.21, -2.17], ["Se", 0.09, -2.63, -2.83], ["Ge", -2.8, -2.66, -0.95], ["Ge", 2.47, -2.6, -2.15], ["Se", -3.18, -0.76, -2.64], ["Ge", 2.67, -2.57, 2.37], ["Ge", -0.11, -0.73, 4.43]]}}}, "notes": {"on all the methods": ["Charges from +3 to −1 were calculated, in a supercell of 48 atoms whose images lie 9.9 Å apart. There, at one mean-value k-point, away from Γ, VASP relaxed 56 defect structures with PBEsol, and then, with r²SCAN+rVV10, the best at each charge that the defect held. A relaxation stops, often at its first step in the second functional, once it is predicted to gain under 4 meV more in the first or 8 meV in the second (16 after its first step), and that gain is counted. One that runs out of steps may have up to 50 meV left. The size correction (after Kumagai and Oba) uses a static permittivity of 17 to 22 by axis. Of the structures in PBEsol, 28 began from random distortions, at charges of +1, 0 and −1. Where PBEsol left other forms near the best there, the lowest few were relaxed in r²SCAN+rVV10 too. Last, four in PBEsol began from the best structure of a nearby charge. That stage, with its finds carried to nearby charges, lowered the first supercell's own state by 0.10 eV at −1. Since the first supercell's size can decide between close structures, three more of them, at a charge of −1, were relaxed in r²SCAN+rVV10 in a larger one too. No clearly lower state came of that.", "Only the nearest neighbours are listed, so longer bonds may be left out.", "Every value leaves out spin–orbit coupling, which in r²SCAN+rVV10 narrows the host's gap by 0.02 eV (2%).", "The host was relaxed with its symmetry kept. On a coarser k-mesh that both codes took, VASP's gap with the supercell's PAW files differs from our DFT code's in HSE06 by −0.004 eV (−0.3%), and in DD-RSH-CAM by +0.037 eV (+2.8%).", "DD-RSH-CAM's share of exact exchange comes from the electronic permittivity in r²SCAN, and wasn't made self-consistent. Fitted to the screening in the random-phase approximation on r²SCAN's bands, its inverse range is 1.23 Å⁻¹.", "The search can still miss a lower structure. In 91 settled defects of a random sample, twelve further random starting structures at each charge that they held lowered the least energy at some Fermi level by over 0.1 eV in 11, in r²SCAN's first supercell. The median of those falls was 0.4 eV (17% of the gap), and the largest 1.9 eV. Counting unstable charges too, 27 of 424 states fell by over 0.1 eV. This record's values include no such further random structures.", "At a charge of −1, the stage with random starts replaced the search's earlier state, for a gain of under 0.5 eV. That earlier state may not have gone on to any larger supercell or hybrid, where it could be the lower. ", "To scale any error here, 0.1 eV is 7.4% of this crystal's gap in HSE06. The tests and other runs of ours that the methods' notes cite mostly used earlier builds of the programs."], "on r²SCAN+rVV10": ["Aligned by the mean electrostatic potential, HSE06's valence-band top lies 0.15 eV below r²SCAN+rVV10's, and its conduction-band bottom 0.19 eV above r²SCAN+rVV10's, whose gap is 1.02 eV with the supercell's settings. Unless it is said below, a deep level stays put while those edges move, so its depth changes by that edge's shift.", "With r²SCAN+rVV10, VASP also relaxed the states that are stable or nearly so in a larger supercell, of 96 atoms whose images lie 14.2 Å apart, and corrected them likewise. That changed their energies by +0.03 eV at +1, +0.04 eV at 0 and +0.19 eV at −1. In that cell they and the perfect crystal were last relaxed with four k-points in place of one, which by itself changed their energies by up to 0.02 eV. The results include those changes, while the structures and the relaxation that follows a capture are the first cell's. Any other charge takes the change of the nearest one that was repeated. Counting from the valence-band top, the first cell alone gave (+1/−1) at 0.80 eV.", "The level (+1/−1) takes more than one electron at once (negative U), and there the charge 0 lies 0.17 eV higher.", "At a charge of +1, it has 3 Se at 2.32 Å, where Ge had 3 Se at 2.56 Å, and lies 0.4 Å off the site. At a charge of −1, it has 2 Se at 2.30 Å and 1 Ge at 2.41 Å, where Ge had 3 Se at 2.56 Å (of which 1 Se is now 3.26 Å away), and lies 0.8 Å off the site, and one Ge atom has moved 1.2 Å off its site.", "These energies put the crystal 12 meV per atom above its competing phases of other formulas, which is within the functional's error, so it is taken as level with them, which narrows the chemical potentials' range or fixes them.", "At a charge of −1 the defect can capture a hole from the valence-band top, which frees 0.71 eV. The atoms then move, by 14.4 amu^½ Å in mass-weighted distance. Any error in HSE06's gap passes into these energies. This capture is at the level (0/−1), 0.71 eV above the valence-band top and 0.65 eV below the conduction-band bottom. That isn't among the levels above, since the state at a charge of 0 misses being stable by 0.17 eV where it comes nearest. With the atoms held, the captured hole's level lies near its band as the supercell's own run has that, which needn't be at the edge from which these energies count. So it may be mixed with that band's states, which would weaken the forces, and the relaxation energy, the phonons' energy, the Huang–Rhys factor, the barrier and any emission aren't settled. In our tests of an earlier version of this method in GaN, emission peaks were 0.15 to 0.9 eV too low, or 4 to 26% of its gap. This capture's relaxation rests on one k-point in the first supercell, and has no usable check on more. ", "The chemical potentials rest on energies at 0 K in r²SCAN+rVV10, by our DFT code, of the elements, the host and any competing phases, each relaxed within its symmetry and searched for lower magnetic states in small cells. Those phases were picked from lists of known and predicted crystals by earlier calculations and learned potentials' estimates, so one may have been missed. Unmeasured cells that seem to be only the host with a little of the guest weren't counted.", "The potentials depend on a compound of which our lists have no measured structure. If it isn't really so stable, the defect would usually cost less."], "on HSE06": ["Our DFT code then relaxed the perfect cell and three of the defect's structures in HSE06, on the same lattice but without dispersion forces. The perfect cell's atoms moved by up to 0.01 Å, which gained 0.01 eV, and the defect's structures were given the same moves beforehand. The valence-band top and the gap of 1.37 eV are HSE06's by our DFT code for the crystal's own cell, whose atoms were relaxed likewise, but on a k-mesh and with its symmetry kept. That widened the gap by 0.01 eV.", "At each structure's end our DFT code searched for a lower electronic state, with the net spin free. The atoms were held in that search, so it can miss a state that is lower only once they have moved. For the states that count it found none more than 0.03 eV lower.", "With r²SCAN+rVV10, VASP also relaxed the states that are stable or nearly so in a larger supercell, of 96 atoms whose images lie 14.2 Å apart, and corrected them likewise. That changed their energies by +0.03 eV at +1, +0.04 eV at 0 and +0.19 eV at −1. In that cell they and the perfect crystal were last relaxed with four k-points in place of one, which by itself changed their energies by up to 0.02 eV. HSE06 wasn't run in that cell, and its energies at those charges are given the same changes. Any other charge takes the change of the nearest one that was repeated.", "As the Fermi level rises through the gap, the defect's charge goes from +1 to −1. (+1/−1) lies 0.92 eV above the valence-band top and 0.44 eV below the conduction-band bottom. It takes more than one electron at once (negative U), and there the charge 0 lies 0.26 eV higher.", "Counting from the valence-band top, the study from r²SCAN+rVV10's energies, in HSE06's gap of 1.36 eV on r²SCAN's structure, has (+1/−1) at 0.88 eV.", "The defect's own relaxation in HSE06 gained 0.02 eV at +1, 0.02 eV at 0 and 0.02 eV at −1.", "The following capture's numbers are only for information, and aren't settled, since one of its two states isn't counted as stable. At a charge of 0 the defect can capture an electron from the conduction-band bottom, which frees 0.71 eV. Its luminescence isn't settled, since in one parabola the forces would account for under half of the relaxation within the cell (as where a bond forms or breaks, or more rarely where one k-point sets the two states' unlike orientations apart in energy), so these numbers are only for information. The atoms then move, by 13.6 amu^½ Å in mass-weighted distance, and give 0.92 eV to phonons, which is more than that, so it gives off no light. Of that relaxation, 0.07 eV is the correction for the cell's size, mostly for the ions' polarisation beyond it. The motion and its forces are only those within the cell. Any error in HSE06's gap passes into these energies. So this capture's relaxation probably includes a step from one well to another, which one pair of parabolas doesn't describe, and no phonon energy, Huang–Rhys factor, barrier or width is given. The two charges' structures weren't found in matching places and orientations, and copies that are alike in the crystal can differ in energy in this supercell at its one k-point. So the final state was relaxed again from its copy nearest the initial structure, and ended 0.07 eV higher. The relaxation above is to the state as first found, and is unsure by at least that difference, which is 8% of it. This capture is at the level (0/−1), 0.66 eV above the valence-band top and 0.71 eV below the conduction-band bottom. That isn't among the levels above, since the state at a charge of 0 misses being stable by 0.26 eV where it comes nearest. In that state, with one unpaired electron and 48% of the atoms' spin on one P, it has 2 Se at 2.27 Å, where Ge had 3 Se at 2.55 Å (of which 1 Se is now 2.99 Å away), and lies 0.4 Å off the site."], "on DD-RSH-CAM": ["Our DFT code then relaxed the perfect cell and three of the defect's structures in DD-RSH-CAM, on the same lattice but without dispersion forces. The perfect cell's atoms moved by up to 0.01 Å, which gained 0.00 eV, and the defect's structures were given the same moves beforehand. The valence-band top and the gap of 1.31 eV are DD-RSH-CAM's by our DFT code for the crystal's own cell, whose atoms were relaxed likewise, but on a k-mesh and with its symmetry kept. That hardly changed the gap. DD-RSH-CAM's share of exact exchange falls from 100% at short range to 8% at long range, which is the inverse of the crystal's electronic permittivity, and is half way between at 0.4 Å.", "At each structure's end our DFT code searched for a lower electronic state, with the net spin free. The atoms were held in that search, so it can miss a state that is lower only once they have moved. For the states that count it found none more than 0.03 eV lower.", "With r²SCAN+rVV10, VASP also relaxed the states that are stable or nearly so in a larger supercell, of 96 atoms whose images lie 14.2 Å apart, and corrected them likewise. That changed their energies by +0.03 eV at +1, +0.04 eV at 0 and +0.19 eV at −1. In that cell they and the perfect crystal were last relaxed with four k-points in place of one, which by itself changed their energies by up to 0.02 eV. DD-RSH-CAM wasn't run in that cell, and its energies at those charges are given the same changes. Any other charge takes the change of the nearest one that was repeated.", "As the Fermi level rises through the gap, the defect's charge goes from +1 to −1. (+1/−1) lies 0.91 eV above the valence-band top and 0.39 eV below the conduction-band bottom. It takes more than one electron at once (negative U), and there the charge 0 lies 0.26 eV higher.", "Counting from the valence-band top, the study from r²SCAN+rVV10's energies, in HSE06's gap of 1.4 eV, has (+1/−1) at 0.88 eV. That puts (+1/−1) 0.47 eV below HSE06's conduction-band bottom.", "The defect's own relaxation in DD-RSH-CAM gained 0.02 eV at +1, 0.02 eV at 0 and 0.02 eV at −1.", "The following capture's numbers are only for information, and aren't settled, since one of its two states isn't counted as stable. At a charge of 0 the defect can capture an electron from the conduction-band bottom, which frees 0.66 eV. Its luminescence isn't settled, since in one parabola the forces would account for under half of the relaxation within the cell (as where a bond forms or breaks, or more rarely where one k-point sets the two states' unlike orientations apart in energy), so these numbers are only for information. The atoms then move, by 13.6 amu^½ Å in mass-weighted distance, and give 0.87 eV to phonons, which is more than that, so it gives off no light. Of that relaxation, 0.07 eV is the correction for the cell's size, mostly for the ions' polarisation beyond it. The motion and its forces are only those within the cell. Any error in DD-RSH-CAM's gap passes into these energies. So this capture's relaxation probably includes a step from one well to another, which one pair of parabolas doesn't describe, and no phonon energy, Huang–Rhys factor, barrier or width is given. The two charges' structures weren't found in matching places and orientations, and copies that are alike in the crystal can differ in energy in this supercell at its one k-point. So the final state was relaxed again from its copy nearest the initial structure, and ended 0.08 eV higher. The relaxation above is to the state as first found, and is unsure by at least that difference, which is 9% of it. This capture is at the level (0/−1), 0.65 eV above the valence-band top and 0.66 eV below the conduction-band bottom. That isn't among the levels above, since the state at a charge of 0 misses being stable by 0.26 eV where it comes nearest. In that state, with one unpaired electron and 46% of the atoms' spin on one P, it has 2 Se at 2.27 Å, where Ge had 3 Se at 2.56 Å (of which 1 Se is now 2.99 Å away), and lies 0.4 Å off the site."]}, "run_times": ["HSE06 single point, with a search for lower states, in our DFT code, 2 runs (48 atoms): 141 to 165 s each on 8 vCPUs (AMD EPYC, Intel Xeon).", "HSE06 relaxation, with a search for lower states, in our DFT code, 5 runs (48 atoms): 84 to 538 s each on 8 vCPUs (AMD EPYC, Intel Xeon).", "HSE06 band edges of the host in our DFT code (8 atoms): 8 s on 16 vCPUs (AMD EPYC).", "HSE06 relaxation of the host's own cell in our DFT code (8 atoms): 38 s on 8 vCPUs (Intel Xeon).", "HSE06 band edges of the host in our DFT code (8 atoms): 20 s on 8 vCPUs (AMD EPYC).", "DD-RSH-CAM single point, with a search for lower states, in our DFT code, 2 runs (48 atoms): 113 to 209 s each on 8 vCPUs (AMD EPYC, Intel Xeon).", "DD-RSH-CAM relaxation, with a search for lower states, in our DFT code, 5 runs (48 atoms): 121 to 597 s each on 8 vCPUs (AMD EPYC, Intel Xeon).", "DD-RSH-CAM band edges of the host in our DFT code (8 atoms): 10 s on 16 vCPUs (AMD EPYC).", "DD-RSH-CAM relaxation of the host's own cell in our DFT code (8 atoms): 96 s on 8 vCPUs (Intel Xeon).", "DD-RSH-CAM band edges of the host in our DFT code (8 atoms): 53 s on 8 vCPUs (Intel Xeon).", "HSE06 single point of a reference in our DFT code, 2 runs (2 to 4 atoms): 9 to 16 s each on 8 vCPUs (AMD EPYC).", "r²SCAN+rVV10 single point, with a search for lower states, in our DFT code, 3 runs (48 atoms): 34 to 160 s each on 8 vCPUs (AMD EPYC, Intel Xeon).", "r²SCAN+rVV10 single point of a reference in our DFT code, 2 runs (2 to 4 atoms): 3 to 10 s each on 8 vCPUs (AMD EPYC, Intel Xeon).", "G₀W₀ of the host in our DFT code (8 atoms): 31 s on 16 vCPUs (Intel Xeon).", "G₀W₀ of a doped supercell in our DFT code, 2 runs (48 atoms): 53 to 78 s each on 16 vCPUs (AMD EPYC, Intel Xeon)."]}